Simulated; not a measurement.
{"formula": "HfFeIrIn", "space_group": "F-43m", "property": "band gap", "method": {"name": "HSE06, without phonons or spin–orbit coupling", "program": "dft", "known_error": "In our tests HSE06 closed several narrow gaps, of up to 0.3 eV, and an optical one of 0.75 eV. A zero can also be false where the real crystal has a lower symmetry."}, "notes": ["The remaining notes are on the crystal's structure and ground state.", "r²SCAN puts the magnetic metals Cr, Fe and Co too low in energy beside many of their compounds, so one that has been made can seem unstable, most of all where that element is among its competing phases.", "r²SCAN can give a metal moments that are too large, or that the real one lacks, and can choose the wrong order."], "values": {"band_gap_eV": 0.0}, "structure": {"cell": {"a": 6.421}, "sites": [["Hf", "4a", 0, 0, 0], ["Fe", "4c", 0.25, 0.25, 0.25], ["Ir", "4d", 0.75, 0.75, 0.75], ["In", "4b", 0.5, 0.5, 0.5]], "relaxed_in": "r²SCAN", "starting_structure": "a calculated one from the Open Quantum Materials Database"}, "ground_state": {"method": "r²SCAN", "program": "dft", "energy_above_hull_meV_per_atom": 135, "band_gap_eV": 0.0, "band_gap_with_spin_orbit_eV": 0.0, "magnetic_order": "antiferromagnetic"}, "run_times": {"this_property": ["HSE06 single point with band energies (16 atoms, 75 k-points, bands at 9 k-points, spin-polarised): 1.7 min on 32 vCPUs (AMD EPYC).", "HSE06 single point (16 atoms, 75 k-points, spin-polarised): 1.7 min on 16 vCPUs (AMD EPYC).", "Together these used 81 vCPU-minutes."]}}